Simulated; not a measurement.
{"title": "The resistivity that dilute Pt adds to TiSi", "method": "Plane-wave PAW DFT in our DFT code, at 570 eV with a Fermi–Dirac smearing of 0.1 eV. In a small cell of 64 sites, r²SCAN relaxed each defect from one or more shaken starts with no symmetry, and the lowest end was searched for lower electronic and magnetic states in each functional but LAK, which is run without spin, and only where r²SCAN finds no moment. A moment that gains under 0.01 eV is dropped. That form, and up to two within 0.2 eV of it, were then relaxed with their symmetry held in a large cell of 192 sites at the crystal's own lattice, which chose between them. The resistivity is that of a lone defect in the infinite metal, to all orders in the large cell's self-consistent potential (on 3×3×3 k-points), and is averaged over its equivalent sites and orientations. One at.% is one defect for each 100 of the crystal's atoms. PBEsol, RPBE and LAK take the same structure, scaled to their own volume of the crystal. It's the cold, dilute limit, with no phonons, clusters or Kondo effect, and with no spin–orbit coupling unless that is named.", "our tests": "In our r²SCAN tests on about ten symmetric defects in six good metals, a denser mesh or a smearing of 0.04 eV changed the resistivity by at most 2%, and a cell of half the size by at most 4% (or 5% for one very weak scatterer). On 28 impurities' places, about twice as many fresh starts of the same kinds found nothing lower by more than about 0.01 eV, but other kinds of start often did. The functionals' spread is no bound on the error. Where H, B, C, N, O, F, P, S, Cl or Ar stands for a host atom, it was also searched from farther off that site. That found a lower form or pair at about one site in five, as their records say. Other guests had that search only in a few roomy hosts. About 600 of the searched sites also had a wider search in VASP, which led to a still lower form or pair at about 4% of them, so some of the rest probably have one too.", "lab check": "This method passed its lab check on elemental metals. The main method differed from the measured residual resistivities of 67 solutes and vacancies, in 12 elemental metals, by 30% on average, where our limit for passing is 35%. The 6 vacancies were off by a factor of 1.6 on average (5 too high), and the 12 solutes in cobalt by a factor of 1.6 on average (11 too low). The worst was a magnetic solute, too low by a factor of 4.9 in r²SCAN, but within a quarter in three other functionals. The main method differed from 6 less certain values, among them Ru's only two, by a factor of 2.3 on average. We found no measurement for Rh, Ir or a compound.", "host": {"formula": "TiSi", "structure": "FeB type", "space group": "Pnma (62)", "a, b and c in r²SCAN, Å": [6.508, 3.631, 4.991]}, "defects": [{"defect": "Pt on the Ti site", "the added resistivity in the dilute limit, in µΩ·cm per at.%, as a mean over directions": {"r²SCAN": 202.0, "PBEsol": 183.0, "RPBE": 192.0, "LAK": 204.0}, "the methods' range, as % of their mean": 11, "that resistivity along each axis, in r²SCAN": {"a": 205.0, "b": 183.0, "c": 218.0}, "that resistivity from the small cell, in r²SCAN": {"relaxed": 202.0, "with the host's atoms left on their sites": 204.0, "relaxed, with spin–orbit coupling": 200.0}, "the relaxed defect, in r²SCAN": {"nearest atoms' distances from it, Å (and those of their sites in the perfect crystal)": ["1 Si at 2.48 (2.46)", "2 Si at 2.56 (2.59)", "2 Si at 2.59 (2.61)", "1 Si at 2.78 (2.75)", "1 Si at 2.81 (2.79)"], "largest move of a host atom, Å": 0.04, "distance from the site's middle, Å": 0.1, "swelling of the crystal at a fixed number of sites, Å³, from the stress": 0.2, "Bader charge, e": -1.06, "host atoms' median Bader charges, e": {"Ti": 1.26, "Si": -1.26}}, "search": {"starts": 1}, "doubts": ["Some of these results are doubtful; see the notes after them."], "notes_on_the_results": {"doubts": ["Defects add very much in this crystal, as they do in semimetals. The value is only the slope at vanishing concentration, with the pure, cold crystal's Fermi level. A whole at.% would shift and blur the bands, and may add far less, as it may at room temperature."]}}, {"defect": "Pt on the Si site", "the added resistivity in the dilute limit, in µΩ·cm per at.%, as a mean over directions": {"r²SCAN": 134.0, "PBEsol": 118.0, "RPBE": 125.0, "LAK": 140.0}, "the methods' range, as % of their mean": 17, "that resistivity along each axis, in r²SCAN": {"a": 140.0, "b": 138.0, "c": 124.0}, "that resistivity from the small cell, in r²SCAN": {"relaxed": 138.0, "with the host's atoms left on their sites": 131.0, "relaxed, with spin–orbit coupling": 142.0}, "the relaxed defect, in r²SCAN": {"nearest atoms' distances from it, Å (and those of their sites in the perfect crystal)": ["2 Si at 2.38 (2.37)", "1 Ti at 2.61 (2.59)", "2 Ti at 2.62 (2.55)", "2 Ti at 2.66 (2.61)", "1 Ti at 2.77 (2.71)", "1 Ti at 2.79 (2.73)"], "largest move of a host atom, Å": 0.07, "swelling of the crystal at a fixed number of sites, Å³, from the stress": 7.4, "Bader charge, e": -2.27, "host atoms' median Bader charges, e": {"Ti": 1.26, "Si": -1.26}}, "search": {"starts": 1}, "doubts": ["Some of these results are doubtful; see the notes after them."], "notes_on_the_results": {"doubts": ["Defects add very much in this crystal, as they do in semimetals. The value is only the slope at vanishing concentration, with the pure, cold crystal's Fermi level. A whole at.% would shift and blur the bands, and may add far less, as it may at room temperature."]}}], "where it sits": {"about": "Each place's energy over the lowest one's, in eV, with any host atom that it replaces returned to the crystal. Vibrations are left out, and this doesn't say how much dissolves. The energies depend on the host's chemical potentials, and are given at the two outer bounds, where one of its own point defects costs nothing. A compound that forms a second phase first can stop an eV or more short of either. A functional is left out if those defects lack it, or if in it they would form by themselves. A place that is lowest at both bounds is lowest at any composition, and otherwise these don't settle it.", "at the bound that is rich in Ti": {"on the Ti site": {"r²SCAN": 4.37, "PBEsol": 4.12, "RPBE": 4.06}, "on the Si site": {"r²SCAN": 0.0, "PBEsol": 0.0, "RPBE": 0.0}}, "at the bound that is rich in Si": {"on the Ti site": {"r²SCAN": 0.0, "PBEsol": 0.0, "RPBE": 0.0}, "on the Si site": {"r²SCAN": 2.65, "PBEsol": 2.55, "RPBE": 2.33}}, "halfway between those": {"on the Ti site": {"r²SCAN": 0.86, "PBEsol": 0.79, "RPBE": 0.86}, "on the Si site": {"r²SCAN": 0.0, "PBEsol": 0.0, "RPBE": 0.0}}}, "series": ["The resistivity of Pt in place of an atom in conductors for wiring (those whose own defects typically add over 60 µΩ·cm per at.%)", "The resistivity of foreign atoms on the Ti site of TiSi", "The resistivity of foreign atoms on the Si site of TiSi"], "structures, in r²SCAN": {"crystal": {"primitive vectors, Å": [[0.0, 3.6313, 0.0], [0.0, 0.0, 4.9906], [6.5078, 0.0, 0.0]], "atoms, Å": ["Ti 4.3989 0.9078 1.8552", "Ti 2.1089 2.7234 3.1354", "Ti 5.3628 2.7234 4.3505", "Ti 1.145 0.9078 0.6401", "Si 3.5399 0.9078 4.2686", "Si 2.9679 2.7234 0.722", "Si 6.2218 2.7234 1.7733", "Si 0.286 0.9078 3.2173"], "supercell, in primitive vectors": [[-3, 2, 0], [3, 2, 0], [0, -2, -2]]}, "Pt on the Ti site": {"place in the crystal, Å": [4.399, 0.908, 1.855], "nearest atoms, from there": ["Pt -0.042 0 0.094", "Si -1.398 1.813 -1.11", "Si -1.398 -1.813 -1.11", "Si 1.794 1.817 -0.066", "Si 1.794 -1.817 -0.066", "Si -0.866 0 2.431", "Si -0.847 0 -2.602", "Si 2.417 0 1.393", "Ti -2.313 1.826 1.289", "Ti -2.313 -1.826 1.289", "Ti 0.961 -1.823 -2.494", "Ti 0.961 1.823 -2.494", "Ti 0.97 1.835 2.503", "Ti 0.97 -1.835 2.503", "Ti 3.269 0 -1.224", "Ti -3.275 0 -1.213", "Ti 0.004 3.674 0.001", "Ti 0.004 -3.674 0.001", "Si -4.119 0 1.356", "Si 2.4 0 -3.622", "Si -0.859 3.636 2.402", "Si -0.859 -3.636 2.402", "Si -1.429 -1.815 3.855", "Si -1.429 1.815 3.855", "Si -0.864 -3.637 -2.564", "Si -0.864 3.637 -2.564"]}, "Pt on the Si site": {"place in the crystal, Å": [3.54, 0.908, 4.269], "nearest atoms, from there": ["Pt -0.053 0 0.007", "Si -0.564 -1.827 1.448", "Si -0.564 1.827 1.448", "Ti 0.873 0 -2.43", "Ti 1.852 1.853 0.088", "Ti 1.852 -1.853 0.088", "Ti -1.45 1.88 -1.161", "Ti -1.45 -1.88 -1.161", "Ti 0.861 0 2.639", "Ti -2.445 0 1.395", "Si -3.226 0 -1.059", "Si 3.25 0 -1.042", "Si 0.001 3.651 0.004", "Si 0.001 -3.651 0.004", "Si -0.569 1.817 -3.558", "Si -0.569 -1.817 -3.558", "Si 2.682 -1.815 2.504", "Si 2.682 1.815 2.504", "Si 2.694 1.821 -2.49", "Si 2.694 -1.821 -2.49", "Ti 4.121 0 1.368", "Ti -2.403 0 -3.638", "Ti 0.865 3.633 -2.411", "Ti 0.865 -3.633 -2.411", "Ti -1.437 -1.812 3.866", "Ti -1.437 1.812 3.866"]}}, "run_times": ["r²SCAN relaxation of the perfect crystal in our DFT code (8 atoms): 20 s on 8 vCPUs (AMD EPYC).", "r²SCAN relaxations from several starts, without symmetry, in our DFT code, 2 runs (64 atoms): 340 to 788 s each on 16 vCPUs (AMD EPYC, Intel Xeon).", "r²SCAN search for lower electronic states in our DFT code, 2 runs (64 atoms): 655 to 1,075 s each on 16 vCPUs (AMD EPYC 9755, Intel Xeon).", "PBEsol stresses of the perfect crystal, for its volume, in our DFT code (8 atoms): 35 s on 8 vCPUs (AMD EPYC).", "PBEsol search for lower electronic states in our DFT code, 2 runs (64 atoms): 174 to 177 s each on 16 vCPUs (AMD EPYC).", "RPBE stresses of the perfect crystal, for its volume, in our DFT code (8 atoms): 35 s on 8 vCPUs (AMD EPYC).", "RPBE search for lower electronic states in our DFT code, 2 runs (64 atoms): 328 to 653 s each on 16 vCPUs (Intel Xeon).", "r²SCAN relaxation in our DFT code, 2 runs (192 atoms): 383 to 755 s each on 16 vCPUs (AMD EPYC, Intel Xeon).", "r²SCAN residual resistivity in our DFT code, 6 runs (64 to 192 atoms): 179 to 1,620 s each on 16 vCPUs (AMD EPYC, Intel Xeon, Intel Xeon 6975P-C).", "PBEsol residual resistivity in our DFT code, 2 runs (192 atoms): 290 to 1,441 s each on 16 vCPUs (AMD EPYC, Intel Xeon).", "RPBE residual resistivity in our DFT code, 2 runs (192 atoms): 362 to 535 s each on 16 vCPUs (AMD EPYC).", "LAK stresses of the perfect crystal, for its volume, in our DFT code (8 atoms): 43 s on 8 vCPUs (AMD EPYC).", "LAK residual resistivity in our DFT code, 2 runs (192 atoms): 424 to 533 s each on 16 vCPUs (AMD EPYC).", "r²SCAN+SOC residual resistivity in our DFT code, 2 runs (64 atoms): 685 to 3,238 s each on 16 vCPUs (AMD EPYC, Intel Xeon).", "r²SCAN single point on the perfect supercell in our DFT code, 2 runs (64 to 192 atoms): 17 to 35 s each on 16 vCPUs (AMD EPYC).", "PBEsol single point on the perfect supercell in our DFT code (192 atoms): 50 s on 16 vCPUs (AMD EPYC).", "RPBE single point on the perfect supercell in our DFT code (192 atoms): 30 s on 16 vCPUs (AMD EPYC).", "r²SCAN stresses of the perfect crystal, for its volume, in our DFT code (8 atoms): 40 s on 8 vCPUs (AMD EPYC)."]}